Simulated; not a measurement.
{"formula": "SrMgGe2O6", "space_group": "C2/c", "property": "refractive index and optical absorption", "method": {"name": "r²SCAN by independent particles, moved to HSE06's gap, without excitons, local fields, phonons or spin–orbit coupling", "program": "dft", "known_error": "In our tests on 54 crystals with direct gaps over 1.2 eV, it missed the refractive index measured below the gap by 3% on average, while Abbe numbers were about a quarter too high, and absorption near the edge was often only half the measured."}, "notes": ["The remaining notes are on the crystal's structure and ground state.", "The gap in r²SCAN is typically 20 to 30% too narrow, by our tests."], "structure": {"cell": {"a": 10.225, "b": 9.265, "c": 5.49, "beta": 105.64}, "sites": [["Sr", "4e", 0, 0.1931, 0.25], ["Mg", "4e", 0, 0.5889, 0.25], ["Ge", "8f", 0.2191, 0.0969, 0.7906], ["O", "8f", 0.1065, 0.4176, 0.1294], ["O", "8f", 0.1426, 0.2599, 0.694], ["O", "8f", 0.1451, 0.0194, 0.0213]], "relaxed_in": "r²SCAN", "starting_structure": "a guess, made by putting other elements into another crystal's structure, and relaxing or resizing it with learned potentials"}, "values": {"refractive_index_at_long_wavelengths": 1.75, "electronic_permittivity": 3.05, "refractive_index_at_589_nm": 1.77, "refractive_index_at_589_nm_by_polarisation": {"at 17° from c": 1.75, "along b": 1.77, "at 33° from a": 1.79}, "birefringence_at_long_wavelengths": 0.036, "birefringence_at_589_nm": 0.037, "abbe_number": 51, "onset_of_direct_absorption_at_1_per_μm_eV": 5.32, "onset_above_band_gap_eV": 0.11, "onset_of_direct_absorption_at_10_per_μm_eV": 6.18, "direct_absorption_at_589_nm_per_μm": 0, "efficiency_of_an_ideal_solar_cell_0.5_μm_thick_by_direct_absorption_percent": 0.0}, "ground_state": {"method": "r²SCAN", "program": "dft", "energy_above_hull_meV_per_atom": 0, "magnetic_order": "none"}, "notes_on_the_results": {"notes": ["Every transition is moved up by 1.11 eV, which makes the least direct gap 5.23 eV, as in HSE06. That is also its band gap, to within 0.02 eV.", "The transition across r²SCAN's least direct gap, at Γ, is allowed: its Kane energy 2|p|²/m is 1.57 eV, as a mean over polarisations.", "Some polarisation reaches 1 per μm at 5.24 eV, and at 5.49 eV all of them do, a spread of 0.26 eV. The first polarisation lies at 11° from c and the last along b, 90° apart.", "Up to 12 eV, the mean ε₂, smoothed, has a peak of 2.4 at 9.1 eV.", "The onsets share the error of HSE06's gap. In our tests on crystals other than halides to which it gave 4 to 6 eV, HSE06 missed 14 measured band gaps by 0.4 eV on average, nearly always too narrow, and 28 edges of absorption by as much, either way."]}, "run_times": {"this_property": ["HSE06 single point with band energies (20 atoms, 24 k-points, bands at 5 k-points): 24 s on 16 vCPUs (AMD EPYC).", "r²SCAN single point with independent-particle optics, 2 runs (20 atoms, 75 k-points): 27 s (1 k-point for the optics, 44 empty bands) and 7.2 min (66 empty bands) on 4 vCPUs (AMD EPYC).", "Together these used 37 vCPU-minutes."]}}